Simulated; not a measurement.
{"formula": "BaBe2(PO4)2", "space_group": "P-3m1", "property": "relaxed structure and formation energy", "method": {"name": "r²SCAN", "program": "dft", "known_error": "On oxides and halides in our tests, it missed measured formation enthalpies by 0.07 eV per atom and volumes by 1% on average. Its competing phases and elements may have used any of our builds. Put on one zero, their energies agreed within 0.13 meV per atom in nine of ten, but about one magnetic run in fifty ended in another state."}, "notes": ["A learned potential took the relaxation's first steps, and DFT finished it. No distortion of lower symmetry was looked for, except any that an order of spins or orbitals brings, so the crystal may be unstable against one.", "The hull is built from a list of measured and predicted phases of these elements, in the same method. Most of those were relaxed by a learned potential and then loosely by DFT, which in a few left the potential's cell as it was.", "A label such as O1 counts that element's sites, in the structure's order.", "The formation energy is relative to bcc Ba, hcp Be, black P (measured enthalpies usually start from red P or else from white P, which lies higher) and O₂ molecules.", "Our list of phases has no other structure of this formula, so none was compared.", "The relaxed crystal is itself among the listed phases, one from the Materials Project.", "The gap in r²SCAN is typically 20 to 30% too narrow, by our tests."], "values": {"formation_energy_eV_per_atom": -2.925, "energy_above_hull_meV_per_atom": 0, "cohesive_energy_eV_per_atom": 5.94, "band_gap_eV": 5.67, "gap_is_direct": true, "least_direct_gap_eV": 5.67, "density_g_per_cm3": 3.48, "volume_Å3_per_atom": 12.68, "magnetic_order": "none", "dimensions_of_bonding": 3, "is_polar": false, "nearest_neighbours_Å": {"P–O": 1.5, "Be–O": 1.56, "Ba–O": 2.98}, "neighbours": {"Ba": "12 O at 2.98 Å", "Be": "4 O (1 at 1.56 and 3 at 1.63 Å) [BeO₄ tetrahedron, angles 105 to 113°]", "P": "4 O (1 at 1.50 and 3 at 1.54 Å)", "O1": "1 P at 1.50 Å and 1 Be at 1.56 Å", "O2": "1 P at 1.54 Å, 1 Be at 1.63 Å and 2 Ba at 2.98 Å"}, "shortest_distances_of_other_pairs_Å": {"Ba–Be": 3.67}, "lowest_mixture_of_other_formulas": [{"formula": "BaBeP2O7", "space_group": "P-1", "share_of_atoms": 0.846, "formation_energy_eV_per_atom": -2.848, "structure_is_by_analogy": true}, {"formula": "BeO", "space_group": "P6_3mc", "share_of_atoms": 0.154, "formation_energy_eV_per_atom": -2.978, "structure_is_from": "the Materials Project"}], "energy_above_that_mixture_meV_per_atom": -57}, "measured": ["Measured on BaBe2(PO4)2 (minjiangite, P6/mmm): density 3.49 g/cm³ (single crystal, calculated from X-ray cell).", "Measured on BaBe2(PO4)2 (minjiangite, P6/mmm): density 3.507 g/cm³ (single crystal, X-ray density)."], "structure": {"cell": {"a": 5.061, "c": 7.429}, "sites": [["Ba", "1a", 0, 0, 0], ["Be", "2d", "1/3", "2/3", 0.2981], ["P", "2d", "1/3", "2/3", 0.7098], ["O", "2d", "1/3", "2/3", 0.5085], ["O", "6i", 0.496, 0.504, 0.7893]], "relaxed_in": "r²SCAN", "before_relaxation": {"source": "a calculated one from the Materials Project", "space_group": "P-3m1", "cell": {"a": 5.109, "c": 7.5}, "sites": [["Ba", "1a", 0, 0, 0], ["Be", "2d", "1/3", "2/3", 0.2975], ["P", "2d", "1/3", "2/3", 0.708], ["O", "2d", "1/3", "2/3", 0.5076], ["O", "6i", 0.4958, 0.5042, 0.7884]]}}, "notes_on_the_results": {"notes": ["Through its 12 O, Ba shares edges with 6 Ba, 6 Be and 6 P. Through its 4 O, Be shares edges with 3 Ba, and corners with 4 P. Through its 4 O, P shares edges with 3 Ba, and corners with 4 Be.", "No moments survive from a start with parallel spins.", "The band gap is direct, at Γ."]}, "run_times": {"relaxation_and_ground_state": ["The learned potential PET-MAD, first guess at the structure, which DFT may not use (13 atoms): 10 s on 4 vCPUs (Intel Xeon).", "r²SCAN single point, 2 runs (13 atoms): 10 s (75 k-points, spin-polarised) and 15 s (288 k-points) on 4 vCPUs (Intel Xeon).", "r²SCAN relaxation (13 atoms, 75 k-points, 6 steps): 8 s on 4 vCPUs (Intel Xeon Platinum 8488C).", "r²SCAN single point with band energies, 2 runs (13 atoms, 75 k-points): 3 s (bands at 5 k-points) and 9 s (bands at 60 k-points) on 4 vCPUs.", "Together these used 3.7 vCPU-minutes."]}}